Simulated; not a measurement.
{"formula": "GdFeO4", "space_group": "I4_1/amd", "property": "refractive index and optical absorption", "method": {"name": "r²SCAN+U by independent particles, moved to HSE06's gap, without excitons, local fields, phonons or spin–orbit coupling", "program": "dft", "known_error": "We have no test on magnets, and in our tests on 54 other crystals with direct gaps over 1.2 eV, it missed the refractive index measured below the gap by 3% on average."}, "notes": ["HSE06 can hold up moments and open a false gap in a compound that is really a metal, as many with one d electron or a mixed valence are.", "The onsets share the error of HSE06's gap. In our tests on 44 magnetic insulators of 3d metals, HSE06 missed the measured gap, mostly an edge of absorption, by 0.7 eV on average, and was usually too wide.", "Coordinates of k are in the reciprocal axes of the conventional cell.", "The remaining notes are on the crystal's structure and ground state.", "In our tests on oxides, the gap in r²SCAN with a U missed measured ones by 0.5 eV on average, and was about as often too wide as too narrow.", "r²SCAN+U can choose the wrong magnetic order, or give one to a crystal that really has none."], "caution": "Some of these results are doubtful; see the notes after them.", "structure": {"origin_choice": 2, "cell": {"a": 7.133, "c": 6.42}, "sites": [["Gd", "4a", 0, 0.75, 0.125], ["Fe", "4b", 0, 0.25, 0.375], ["O", "16h", 0, 0.0753, 0.1917]], "relaxed_in": "r²SCAN+U (U = 2.5 eV on Fe)", "starting_structure": "a guess, made by putting other elements into a structure that a learned potential had relaxed, and scaling its cell"}, "values": {"refractive_index_at_long_wavelengths": 2.52, "electronic_permittivity": 6.35, "refractive_index_at_589_nm": 3.63, "refractive_index_at_589_nm_by_polarisation": {"across c": 3.44, "along c": 4.0}, "birefringence_at_long_wavelengths": 0.406, "birefringence_at_589_nm": 0.56, "abbe_number": null, "onset_of_direct_absorption_at_1_per_μm_eV": 1.99, "onset_above_band_gap_eV": 0.4, "onset_of_direct_absorption_at_10_per_μm_eV": 2.04, "direct_absorption_at_589_nm_per_μm": 19, "efficiency_of_an_ideal_solar_cell_0.5_μm_thick_by_direct_absorption_percent": 17.4}, "ground_state": {"method": "r²SCAN+U", "program": "dft", "energy_above_hull_meV_per_atom": 201, "magnetic_order": "ferromagnetic"}, "notes_on_the_results": {"notes": ["Every transition is moved up by 1.25 eV, which makes the least direct gap 1.99 eV, as in HSE06. The band gap in HSE06 is 1.59 eV, and without phonons nothing is absorbed between the two.", "The transition across r²SCAN+U's least direct gap, at a point near k = (0.26, 0.26, 0), is weak: its Kane energy 2|p|²/m is 0.09 eV, as a mean over polarisations (0.13 across c and 0.00 along c). No transition at that point up to 3.0 eV higher has a mean Kane energy of 1 eV. But absorption is strong just above that gap, so the transition across the least direct gap doesn't describe the edge.", "Up to 9 eV, the mean ε₂, smoothed by 0.1 eV, has 5 peaks, of which the lowest in energy and the most prominent are 7.8 at 2.3 eV, 4.1 at 3.4 eV, 6.1 at 4.6 eV and 4.9 at 5.9 eV.", "Light of 589 nm lies above the direct gap, so the index there is the real part of a complex one, which we haven't tested and which can change fast with the wavelength. The mean index doesn't rise from 656 nm to 486, where it is 3.19 and 2.47, so it has no Abbe number.", "Sunlight (AM1.5G) offers 26.0 mA/cm² above the band gap of 1.59 eV, of which a film 500 nm thick on a mirror, with no reflection at its front, absorbs 14.8 by direct transitions. With only the radiative loss of a perfect absorber with that gap, a film's efficiency would be 17.4%. With so indirect a gap a real film also absorbs with a phonon's help, as silicon does, and could be far more efficient. That is as uncertain as the absorption near the edge.", "The shift exceeds the gap that it corrects, so the strength of the absorption near the edge is uncertain. Where that absorption is strong, the index is uncertain too, even at long wavelengths. In a magnet one shift for all transitions is crude, and those within an ion's own shell, which colour many such crystals, are missing. r²SCAN+U misplaces the f levels of Gd, so the transitions from or to them are unreliable.", "The remaining notes are on the crystal's structure and ground state.", "The gap depends on the magnetic order: on the k-points of the final runs in r²SCAN+U, an order with opposed spins at +7.2 meV per Gd or Fe atom has a gap about 0.4 eV wider than the given order's."]}, "run_times": {"this_property": ["HSE06 single point with band energies, 2 runs (12 atoms, 45 k-points, spin-polarised): 27 s (bands at 1 k-point) and 40 s (bands at 7 k-points) on 16 vCPUs (Intel Xeon).", "r²SCAN+U single point with independent-particle optics (12 atoms, 256 k-points, 138 bands, k·p interpolation between the k-points, spin-polarised): 3.3 min on 4 vCPUs (Intel Xeon).", "r²SCAN+U single point with independent-particle optics (12 atoms, 256 k-points, 1 k-point for the optics, 50 empty bands, spin-polarised): 2.3 min on 4 vCPUs (Intel Xeon).", "Together these used 40 vCPU-minutes."]}}